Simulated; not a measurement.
{"material": "amorphous Hf₅₄La₄₆ oxide", "family": "optical oxide films and glasses", "design": {"base": "Hf", "second": "La", "second_percent": 46, "third": null, "third_percent": 0, "fourth": null, "fourth_percent": 0}, "nominal_atomic_percent": {"Hf": 19.49, "La": 16.61, "O": 63.9}, "method": "One cell of this glass, which learned potentials quenched from the melt and DFT then relaxed. One cell's values scatter about the glass's. Springs kept the hot anions from pairing. So fast a quench leaves more disorder than a real glass has, and the composition may really crystallise or unmix. VASP then calculated the cells in r²SCAN+rVV10 at one k-point, without spin. A cell counts as relaxed if no force is over 0.15 eV/Å. A learned potential proposes how the ions follow a strain or a field, and directions in which it slides are pinned. That can leave one cell's modulus a fifth too high. The moduli are Voigt's averages, an upper bound. Neighbours are counted within 1.32 times the cation's usual distance to its three nearest anions, and their means are over the cations. The mean bond length averages each kind of bond's median. The formation energy is from the elements' crystals and molecules, whose runs had their own cutoff and k-meshes, with no correction. The electrons' responses are plain r²SCAN's. The spectrum is of independent electrons on a finer mesh, with the empty bands raised by HSE06's shift. Tauc's line is fitted where α is 30,000 to 200,000 per cm, and no gap is given where it ends well below the cells' lowest transitions. The index is at 633 nm, from ε∞ in a finite field, with that spectrum's dispersion.", "check_against_measurements": {"summary": "Against measurements on dense films and bulk glasses of oxides and oxynitrides, this method's mean error, and its root-mean-square error in a change, were: density 1% low and 5% (45 cases); Young's modulus 18% low and 21% (29 cases); index 1% high and 3% (34 cases); dielectric constant κ 3% low and 37% (76 cases); Tauc gap 13% low and 23% (31 cases, and 1 with no value). Over amorphous materials of all sorts, they were 1% high and 2% for 50 bond lengths, and 1% high and 13% for 53 coordination numbers. No formation energy or thermal conductivity was compared.", "properties": {"density": {"bar": "met", "least_change_taken_as_resolved": "12%"}, "Young's modulus": {"bar": "missed, with an error in a change of 21% (23% among films), against a bar of 11% and 64% for predicting no change", "least_change_taken_as_resolved": "26%"}, "refractive index": {"bar": "missed, with an error in a change of 4.1% among films, against a bar of 3.5% and 19% for predicting no change", "least_change_taken_as_resolved": "7%"}, "dielectric constant κ": {"bar": "missed, with an error in a change of 37% (45% among films), against a bar of 15% and 90% for predicting no change", "least_change_taken_as_resolved": "57%"}, "Tauc gap": {"bar": "missed, with an error in a change of 23%, against a bar of 9% and 39% for predicting no change", "least_change_taken_as_resolved": "26%"}, "mean bond length": {"bar": "missed, with an error in a change of 2.7% among films, against a bar of 2% and 22% for predicting no change", "least_change_taken_as_resolved": "4%"}, "mean coordination number": {"bar": "missed, with an error in a change of 13% (15% among films), against a bar of 10% and 69% for predicting no change", "least_change_taken_as_resolved": "17%"}}}, "known_limit": "In the comparison with measurements, five of nine films with much La or Zr had a calculated κ of 1.6 to 1.8 times the measured one, though two of LaLuO₃ had a third too little. So a rise in κ that comes from adding either may not be real.", "atoms_in_the_cell": {"Hf": 19, "La": 16, "O": 62}, "density_g_per_cm3": 7.703, "youngs_modulus_gpa": 114.917, "mean_coordination": 6.4, "mean_bond_length_angstrom": 2.292, "formation_energy_ev_per_atom": -3.764, "static_dielectric_constant": 19.76, "refractive_index": 2.048, "tauc_gap_ev": 5.418, "bulk_modulus_gpa": 108.281, "shear_modulus_gpa": 43.426, "electronic_dielectric_constant": 4.073, "hse06_gap_between_levels_at_gamma_ev": 5.089, "failures": [], "structure_from_the_learned_potential": {"cubic_cell_side_angstrom": 11.28, "positions_angstrom": {"Hf": [[8.814, 5.007, 1.702], [5.372, 8.272, 5.172], [7.503, 10.349, 2.585], [0.443, 8.295, 5.765], [2.63, 1.288, 10.742], [9.407, 7.85, 0.095], [0.142, 5.768, 3.558], [9.616, 10.855, 5.068], [2.804, 3.109, 2.206], [3.387, 10.701, 6.635], [0.205, 9.29, 2.522], [5.388, 0.959, 8.898], [3.645, 10.551, 2.599], [10.982, 5.185, 7.353], [3.814, 9.564, 10.361], [11.183, 2.889, 10.491], [3.074, 6.986, 3.322], [1.331, 0.714, 4.415], [10.963, 1.322, 7.752]], "La": [[6.29, 5.339, 6.72], [8.633, 7.551, 4.318], [2.625, 3.004, 7.351], [8.923, 11.247, 10.22], [6.017, 7.601, 1.007], [6.77, 8.709, 8.31], [2.895, 6.725, 7.794], [4.777, 4.456, 9.991], [5.836, 1.782, 1.022], [1.586, 6.257, 0.172], [5.687, 1.28, 4.899], [9.226, 3.236, 5.367], [0.462, 9.049, 9.31], [8.382, 4.274, 9.528], [5.7, 4.631, 3.174], [9.657, 1.857, 2.079]], "O": [[10.084, 4.139, 3.169], [1.183, 1.909, 9.187], [1.915, 5.118, 2.642], [4.478, 3.728, 1.035], [0.363, 10.135, 4.737], [1.647, 2.988, 0.396], [4.525, 1.293, 7.017], [3.3, 1.184, 1.463], [9.411, 0.969, 6.501], [2.063, 10.716, 10.431], [4.344, 4.563, 7.573], [4.429, 2.734, 3.487], [5.473, 8.363, 10.152], [6.468, 2.441, 9.878], [1.681, 6.828, 4.846], [7.862, 0.326, 4.235], [3.332, 0.15, 4.577], [8.159, 6.172, 0.122], [0.232, 7.243, 7.51], [10.417, 5.616, 5.319], [1.573, 10.799, 2.621], [4.283, 6.368, 1.839], [7.506, 6.079, 2.831], [10.596, 1.159, 4.132], [3.8, 8.826, 3.792], [7.14, 7.548, 6.008], [4.172, 10.394, 8.473], [6.977, 11.024, 8.787], [10.676, 9.368, 0.722], [10.63, 10.858, 8.641], [7.901, 0.513, 1.17], [1.576, 0.783, 6.508], [9.723, 9.031, 5.988], [7.494, 3.391, 1.976], [4.188, 9.373, 1.079], [4.873, 7.62, 7.081], [10.896, 4.571, 9.296], [2.523, 8.08, 9.944], [4.64, 0.319, 10.692], [5.203, 10.131, 5.916], [11.049, 7.157, 10.473], [2.786, 5.394, 9.797], [5.578, 0.01, 2.726], [10.936, 7.789, 3.876], [9.431, 9.858, 3.189], [1.624, 2.496, 3.666], [11.136, 3.134, 6.76], [10.346, 6.406, 1.863], [6.591, 5.596, 8.966], [9.716, 3.727, 0.369], [6.815, 3.49, 5.15], [6.653, 8.759, 3.58], [1.647, 7.902, 2.106], [4.678, 6.374, 4.581], [1.641, 4.986, 7.04], [9.716, 2.105, 9.172], [8.818, 4.665, 7.277], [2.061, 9.156, 6.773], [3.748, 2.339, 9.422], [7.882, 8.947, 1.12], [8.842, 8.805, 9.733], [10.673, 1.192, 0.237]]}}, "structure_relaxed_by_dft": {"cubic_cell_side_angstrom": 11.251, "positions_angstrom": {"Hf": [[8.77, 4.976, 1.711], [5.354, 8.265, 5.135], [7.483, 10.339, 2.573], [0.429, 8.284, 5.764], [2.614, 1.275, 10.715], [9.381, 7.786, 0.108], [0.139, 5.777, 3.54], [9.573, 10.829, 5.075], [2.777, 3.1, 2.198], [3.384, 10.684, 6.62], [0.188, 9.273, 2.499], [5.384, 0.943, 8.876], [3.626, 10.546, 2.589], [10.942, 5.189, 7.33], [3.822, 9.524, 10.336], [11.165, 2.89, 10.463], [3.061, 6.975, 3.314], [1.315, 0.706, 4.409], [10.948, 1.31, 7.734]], "La": [[6.295, 5.339, 6.694], [8.609, 7.544, 4.262], [2.618, 3.018, 7.366], [8.922, 11.182, 10.209], [6.006, 7.594, 1.022], [6.788, 8.678, 8.271], [2.896, 6.711, 7.748], [4.784, 4.45, 9.963], [5.828, 1.774, 0.999], [1.634, 6.197, 0.178], [5.664, 1.289, 4.883], [9.207, 3.218, 5.351], [0.462, 8.998, 9.326], [8.366, 4.235, 9.505], [5.654, 4.61, 3.16], [9.665, 1.856, 2.079]], "O": [[10.063, 4.139, 3.161], [1.195, 1.903, 9.163], [1.912, 5.098, 2.642], [4.483, 3.72, 1.046], [0.35, 10.123, 4.747], [1.653, 3.018, 0.388], [4.517, 1.302, 6.997], [3.282, 1.175, 1.461], [9.375, 0.973, 6.503], [2.064, 10.674, 10.394], [4.348, 4.566, 7.551], [4.368, 2.732, 3.508], [5.486, 8.35, 10.127], [6.474, 2.437, 9.849], [1.667, 6.824, 4.829], [7.821, 0.316, 4.239], [3.319, 0.153, 4.559], [8.113, 6.124, 0.118], [0.224, 7.225, 7.506], [10.377, 5.642, 5.301], [1.551, 10.774, 2.615], [4.242, 6.352, 1.798], [7.45, 6.059, 2.821], [10.548, 1.168, 4.149], [3.776, 8.817, 3.785], [7.129, 7.53, 5.965], [4.177, 10.377, 8.448], [6.979, 10.991, 8.77], [10.637, 9.347, 0.691], [10.624, 10.818, 8.616], [7.898, 0.514, 1.155], [1.575, 0.79, 6.501], [9.681, 9.009, 5.987], [7.473, 3.367, 1.993], [4.155, 9.341, 1.083], [4.872, 7.625, 7.046], [10.86, 4.567, 9.272], [2.546, 8.027, 9.914], [4.637, 0.301, 10.67], [5.207, 10.12, 5.889], [11.043, 7.099, 10.495], [2.77, 5.333, 9.736], [5.563, 0.014, 2.696], [10.91, 7.802, 3.871], [9.415, 9.857, 3.177], [1.555, 2.472, 3.601], [11.106, 3.129, 6.751], [10.241, 6.44, 1.9], [6.588, 5.592, 8.944], [9.706, 3.721, 0.378], [6.792, 3.475, 5.145], [6.614, 8.737, 3.528], [1.612, 7.859, 2.103], [4.654, 6.363, 4.562], [1.627, 4.981, 6.98], [9.703, 2.085, 9.168], [8.799, 4.652, 7.252], [2.06, 9.135, 6.753], [3.762, 2.319, 9.417], [7.889, 8.919, 1.129], [8.838, 8.742, 9.7], [10.706, 1.19, 0.253]]}}, "run_times": ["melt and quench on the learned potential PET-MAD-S 1.6 (with VASP's single points, to correct its pressure), 6 runs (97 atoms): 4,872 to 12,311 s each on 4 vCPUs (AMD EPYC, Intel Xeon).", "r²SCAN+rVV10 relaxation in VASP, 6 runs (97 atoms): 567 to 5,102 s each on 16 vCPUs (AMD EPYC, Intel Xeon).", "r²SCAN response to a field in VASP, 4 runs (97 atoms): 1,496 to 4,645 s each on 16 vCPUs (AMD EPYC, Intel Xeon).", "r²SCAN+rVV10 force constants in VASP, 4 runs (97 atoms): 1,140 to 1,672 s each on 16 vCPUs (AMD EPYC, Intel Xeon).", "r²SCAN+rVV10 elastic constants in VASP, 6 runs (97 atoms): 1,439 to 3,985 s each on 16 vCPUs (AMD EPYC, Intel Xeon).", "HSE06 levels in VASP, 4 runs (97 atoms): 322 to 660 s each on 16 vCPUs (AMD EPYC, Intel Xeon).", "r²SCAN optical spectrum in VASP, 4 runs (97 atoms): 1,257 to 1,383 s each on 16 vCPUs (AMD EPYC)."]}